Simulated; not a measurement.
{"formula": "AcScGeO5", "space_group": "C2/c", "property": "spin–orbit splittings at the band edges", "method": {"name": "r²SCAN with spin–orbit coupling", "program": "dft", "known_error": "In our tests on 11 semiconductors with no atom heavier than tellurium, r²SCAN's split-off energies were typically 5% under the measured ones (in Carrier and Wei, arXiv:cond-mat/0403409), while its gaps are usually too narrow, and its spin splittings have had only one test against measurement (Sakano et al., arXiv:1205.3005)."}, "notes": ["The bands, and so the gap, were made self-consistent with spin–orbit coupling, with no atom moved.", "The crystal has an inversion, which with time reversal keeps every level twofold, so no band's spins are split.", "The remaining notes are on the crystal's structure and ground state.", "The gap in r²SCAN is typically 20 to 30% too narrow, by our tests."], "values": {"r²SCAN_gap_without_the_coupling_eV": 4.25, "r²SCAN_gap_with_the_coupling_eV": 4.25, "valence_top_at": "Γ", "conduction_bottom_at": "Γ", "valence_spin_splitting_meV": 0, "valence_spin_splitting_coefficient_α_eV_Å": 0, "conduction_spin_splitting_meV": 0, "conduction_spin_splitting_coefficient_α_eV_Å": 0}, "structure": {"cell": {"a": 6.94, "b": 9.473, "c": 7.313, "beta": 110.94}, "sites": [["Sc", "4a", 0, 0, 0], ["Ac", "4e", 0, 0.3306, 0.25], ["Ge", "4e", 0, 0.6823, 0.25], ["O", "4e", 0, 0.0804, 0.25], ["O", "8f", 0.1075, 0.2105, 0.6139], ["O", "8f", 0.1758, 0.43, 0.9235]], "relaxed_in": "r²SCAN", "starting_structure": "a calculated one from the Alexandria database"}, "ground_state": {"method": "r²SCAN", "program": "dft", "energy_above_hull_meV_per_atom": 14, "magnetic_order": "none"}, "notes_on_the_results": {"notes": ["Without the coupling, neither edge is a threefold level that lies clear of the other bands, so no split-off energy is given."]}, "run_times": {"this_property": ["r²SCAN+SOC single point with band energies (16 atoms, 45 k-points, with a search for the band edges over many further k-points): 2.4 min on 16 vCPUs (AMD EPYC)."]}}